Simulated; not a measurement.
{"formula": "BaSc(BO3)2", "space_group": "R-3", "property": "magnetic ground state among collinear orders", "method": {"name": "r²SCAN", "program": "dft", "known_error": "On oxides and halides that come out as metals without a U in our tests, it told rightly whether a magnet has a net moment or is an antiferromagnet in 25 of 44, and gave moments to 32 of 38 that have no magnetic order. Its competing phases and elements may have used any of our builds. Put on one zero, their energies agreed within 0.13 meV per atom in nine of ten, but about one magnetic run in fifty ended in another state."}, "notes": ["The moments are spins alone, and a site's is that within a sphere whose radius is about 0.4 of its atom's shortest bond.", "r²SCAN can give a metal moments that are too large, or that the real one lacks, and can choose the wrong order."], "caution": "Some of these results are doubtful; see the notes after them.", "structure": {"cell": {"a": 5.179, "c": 16.918}, "sites": [["Ba", "3a", 0, 0, 0], ["Sc", "3b", 0, 0, 0.5], ["B", "6c", 0, 0, 0.2395], ["O", "18f", 0.0334, 0.4767, 0.9081]], "relaxed_in": "r²SCAN", "starting_structure": "a calculated one from the Alexandria database"}, "values": {"magnetic_order": "ferromagnetic", "kind_of_order_is_decided_in_this_method": false, "net_moment_μB_per_formula_unit": 1.0, "magnetisation_T": 0.089, "site_moments_μB": {"O": 0.12}, "spin_polarisation_at_fermi_level_percent": -100, "whole_band_gap_of_the_insulating_spin_eV": 5.71, "list_of_orders": [{"order": "parallel spins", "energy_meV_per_magnetic_atom": 0}, {"order": "no moments", "energy_meV_per_magnetic_atom": 14.8}]}, "ground_state": {"method": "r²SCAN", "program": "dft", "energy_above_hull_meV_per_atom": 78}, "notes_on_the_results": {"notes": ["By their coarse meshes of k-points, the list's energies can be several meV off.", "The polarisation is averaged over about 0.1 eV, and is negative since it favours the minority spin.", "The magnetic order is undecided, since a rougher run with opposed spins, which are slight within the atomic spheres, ended near or below parallel spins and wasn't followed up. The values are for the lowest of the other states.", "No state is clearly lower than this one, of those found from seven collinear starts. The list's distances and energies, per O, are from rougher runs with fewer k-points, on the structure relaxed from parallel spins. With the two compared states relaxed and with the full k-points, the best other state lies 12.1 meV per O higher. One rougher run, whose opposed spins are slight within the atomic spheres, ended 1.5 meV per O above parallel spins, and isn't counted among the other states. So parallel spins may lead by less or not at all.", "It is a half-metal, with its gap in the majority spin. The crystal's carriers and moments are those of holes in its anions' p bands. A functional without exact exchange spreads such holes too far, and so can a hybrid on the same symmetric structure. A real crystal would probably trap them, on single anions or in bonds between two, and not be a magnetic metal."]}}